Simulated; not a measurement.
{"formula": "Ni5PdS8", "space_group": "F-43m", "property": "optical response and colour of a metal", "method": {"name": "r²SCAN", "program": "dft", "known_error": "In our tests on 21 metals, its reflectance near 633 nm missed the measured one by 4 percentage points in the median, but by 19 to 28 in copper, TiN and AuAl₂, and in an earlier test by 38 in VN."}, "notes": ["The spectrum is that of independent particles, without local fields or spin–orbit coupling. The free electrons' damping isn't calculated, but taken as 0.1 eV. The transitions between bands are smeared by 0.1 eV, and their lifetimes, which would smooth peaks and dips, are left out.", "A reflectance is a flat surface's at normal incidence, and the colour is that of its mirror reflection in daylight. They and ε are means over polarisations. The film is free-standing and has that mean ε, and the sunlight is AM1.5G. The sphere is far smaller than the wavelength, and a value for a range is a mean over photon energy. The dip is the lowest clear local minimum from 390 to 750 nm, and its place is only rough.", "These are the figures of the magnetic order that is given, and can change much with that order. The plasma energy and colour can be far off if the moments are false.", "The lowest plasmon is taken as the first energy at which ε₁ rises through zero with an ε₂ under 2, or under 5 if that zero is sharp. The strongest peak of energy loss can lie far higher.", "The remaining notes are on the crystal's structure and ground state.", "Without a U, r²SCAN can turn an insulating sulfide or selenide with moments into a metal, as r²SCAN did GaV₄S₈ in our tests, though most such metals had no gap in HSE06 either."], "caution": "The crystal's structure or ground state is in some doubt; see the notes after the results.", "structure": {"cell": {"a": 9.534}, "sites": [["Ni", "4a", 0, 0, 0], ["Ni", "16e", 0.6249, 0.6249, 0.6249], ["Pd", "4c", 0.25, 0.25, 0.25], ["S", "16e", 0.3889, 0.3889, 0.3889], ["S", "16e", 0.8665, 0.8665, 0.8665]], "relaxed_in": "r²SCAN", "starting_structure": "a calculated one from the Alexandria database"}, "values": {"unscreened_plasma_energy_of_free_electrons_eV": 2.87, "lowest_plasmon_eV": 4.65, "interband_onset_eV": null, "width_of_clear_window_above_plasmon_eV": 0.0, "reflectance_percent": {"450 nm": 44, "550 nm": 54, "633 nm": 62, "650 nm": 62}, "permittivity_at_633_nm": {"ε1": -7.8, "ε2": 18}, "dip_in_reflectance": {"wavelength_nm": 480, "reflectance_percent": 42}, "interband_ε2": {"0.5 eV": 46, "0.75 eV": 34, "1 eV": 36, "1.25 eV": 32, "1.5 eV": 28, "2 eV": 16, "3 eV": 11, "5 eV": 4.0}, "plasmonic_quality_−ε1/ε2_at_633_nm": 0.44, "colour_CIELAB": {"L*": 78, "a*": 4, "b*": 10, "C*": 11}, "sunlight_absorbed_by_an_opaque_piece_percent": 43, "daylight_through_a_10_nm_film_percent": 33, "absorption_of_a_small_sphere_in_water_um2_per_um3": {"400 to 700 nm": 21, "700 to 1350 nm": 4.8}, "mean_interband_ε2_from_800_to_2500_nm": 33}, "ground_state": {"method": "r²SCAN", "program": "dft", "energy_above_hull_meV_per_atom": 32, "magnetic_order": "ferrimagnetic"}, "notes_on_the_results": {"notes": ["The mean ε₁ first rises through zero at 0.64 eV, but with an ε₂ of 36 that is too damped to count as a plasmon. The lowest zero that is sharp, or has little loss, is the plasmon at 4.65 eV.", "Up to 8 eV, the mean ε₂ of the transitions between bands has a local peak of 4.1 at 5.0 eV. It is already over 1 at 0.3 eV, the lowest energy that is looked at, so no onset is given. It is over 1 at the plasmon, so no clear window, in which it would stay under 1, opens there.", "Between 0.5 and 5 eV, a small sphere of it in water absorbs with its most prominent peak at 4.32 eV, where its cross-section for each volume is 105 μm² per μm³ and ε is −2.1 + 3.9i. The sphere's plasmon needs ε₁ near −3.5 and a small ε₂.", "The remaining notes are on the crystal's structure and ground state.", "DFT often gives a metal weak moments that the real one lacks, so this one's may not be real."]}, "run_times": {"this_property": ["r²SCAN single point with independent-particle optics (14 atoms, 432 k-points, 176 bands, k·p interpolation between the k-points, spin-polarised): 2.9 min on 4 vCPUs (AMD EPYC)."]}}